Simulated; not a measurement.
{"formula": "Cs2TlBiCl6", "space_group": "P2_1/c", "property": "relaxed structure and formation energy", "method": {"name": "r²SCAN+rVV10", "program": "dft"}, "notes": ["A learned potential took the relaxation's first steps, and DFT finished it. No distortion of lower symmetry was looked for, except any that an order of spins or orbitals brings, so the crystal may be unstable against one.", "The values with spin–orbit coupling rest on a further run, with no atom moved. All the others leave it out. In our tests on four compounds of Pb, formation energies lay 0.12 eV per atom below measured enthalpies on average without the coupling, and 0.03 below with it.", "The hull is built from a list of measured and predicted phases of these elements, in the same method. Most of those were relaxed by a learned potential and then loosely by DFT, which in a few left the potential's cell as it was.", "Without spin–orbit coupling, which lowers free atoms of Tl, Pb, Bi and Po, the cohesive energy is too high.", "A label such as Cl1 counts that element's sites, in the structure's order.", "The formation energy is relative to bcc Cs, hcp Tl, rhombohedral Bi and Cl₂ molecules.", "Without spin–orbit coupling, the gap in r²SCAN+rVV10 of a compound of Pb, Bi or Po can be far wider than the real one, as it is in PbTe and Bi₂Te₃.", "With spin–orbit coupling a gap in r²SCAN+rVV10 is usually too narrow, so it needn't be nearer the real one than the gap without."], "structure": {"cell": {"a": 7.528, "b": 8.262, "c": 13.513, "beta": 123.19}, "sites": [["Cs", "4e", 0.2242, 0.073, 0.7527], ["Tl", "2a", 0, 0, 0], ["Bi", "2d", 0.5, 0, 0.5], ["Cl", "4e", 0.1645, 0.1745, 0.4647], ["Cl", "4e", 0.29, 0.7166, 0.4627], ["Cl", "4e", 0.336, 0.0137, 0.265]], "relaxed_in": "r²SCAN+rVV10", "before_relaxation": {"source": "a calculated one from the Alexandria database", "space_group": "P2_1/c", "cell": {"a": 7.988, "b": 8.292, "c": 13.969, "beta": 124.85}, "sites": [["Cs", "4e", 0.2342, 0.0574, 0.7502], ["Tl", "2a", 0, 0, 0], ["Bi", "2d", 0.5, 0, 0.5], ["Cl", "4e", 0.1824, 0.1863, 0.4599], ["Cl", "4e", 0.2731, 0.7264, 0.4559], ["Cl", "4e", 0.3494, 0.0226, 0.2686]]}}, "values": {"formation_energy_eV_per_atom": -1.728, "energy_above_hull_meV_per_atom": 16, "cohesive_energy_eV_per_atom": 3.16, "band_gap_eV": 2.73, "gap_is_direct": true, "least_direct_gap_eV": 2.73, "density_g_per_cm3": 4.21, "volume_Å3_per_atom": 35.17, "magnetic_order": "none", "formation_energy_with_spin_orbit_eV_per_atom": -1.667, "band_gap_with_spin_orbit_eV": 1.61, "least_direct_gap_with_spin_orbit_eV": 1.61, "dimensions_of_bonding": 3, "is_polar": false, "nearest_neighbours_Å": {"Bi–Cl": 2.71, "Tl–Cl": 3.05, "Cs–Cl": 3.46}, "neighbours": {"Cs": "9 Cl at 3.46 to 4.15 Å [1 more Cl at 4.91 Å]", "Tl": "6 Cl (2 at 3.05, 2 at 3.07 and 2 at 3.10 Å) [TlCl₆ octahedron, angles 84 to 96°]", "Bi": "6 Cl at 2.71 Å [BiCl₆ octahedron]", "Cl1": "1 Bi at 2.71 Å, 1 Tl at 3.10 Å and 3 Cs (1 at 3.46 and 2 at 3.76 Å)", "Cl2": "1 Bi at 2.71 Å, 1 Tl at 3.07 Å (Bi–Cl–Tl 150°) and 3 Cs (1 at 3.53 and 2 at 3.76 Å)", "Cl3": "1 Bi at 2.71 Å, 1 Tl at 3.05 Å (Bi–Cl–Tl 158°) and 3 Cs (1 at 3.50, 1 at 3.52 and 1 at 4.15 Å)"}, "lowest_mixture_of_other_formulas": [{"formula": "Cs3BiCl6", "space_group": "P4_2/m", "share_of_atoms": 0.5, "formation_energy_eV_per_atom": -1.982, "structure_is_from": "our own calculations"}, {"formula": "CsTl2BiCl6", "space_group": "C2/c", "share_of_atoms": 0.5, "formation_energy_eV_per_atom": -1.505, "structure_is_by_analogy": true}], "energy_above_that_mixture_meV_per_atom": 16}, "notes_on_the_results": {"notes": ["Through its 6 Cl, Tl shares corners with 6 Bi. Through its 6 Cl, Bi shares corners with 6 Tl. That count leaves out Cs.", "Another structure of this formula, one from the Materials Project in space group Fm-3m, lies 21 meV per atom above the crystal.", "No moments survive from a start with parallel spins.", "The band gap is direct, at Γ."], "on_the_method": {"known_error": "On compounds with a large volume per atom in our tests, it missed measured formation enthalpies by 0.06 eV per atom and volumes by 1.7% on average. Its competing phases and elements may have used any of our builds. Put on one zero, their energies agreed within 0.13 meV per atom in nine of ten, but about one magnetic run in fifty ended in another state."}}, "run_times": {"relaxation_and_ground_state": ["The learned potential PET-MAD, first guess at the structure, which DFT may not use (20 atoms): 14 s on 4 vCPUs (Intel Xeon).", "r²SCAN+rVV10 single point (20 atoms, 18 k-points, spin-polarised): 10 s on 16 vCPUs (Intel Xeon).", "r²SCAN+rVV10 single point (20 atoms, 12 k-points): 24 s on 4 vCPUs (Intel Xeon).", "r²SCAN+rVV10 relaxation, 2 runs (20 atoms): 16 s (18 k-points, 7 steps) and 23 s (60 k-points, 3 steps) on 16 vCPUs (Intel Xeon).", "r²SCAN+rVV10 single point with band energies, 2 runs (20 atoms, 18 k-points): 7 s (bands at 13 k-points) and 27 s (bands at 55 k-points) on 16 vCPUs (Intel Xeon).", "r²SCAN+rVV10+SOC single point with band energies, 2 runs (20 atoms, 12 k-points): 23 s (with a search for the band edges over many further k-points) and 27 s (bands at 11 k-points) on 16 vCPUs (Intel Xeon).", "Together these used 38 vCPU-minutes."]}}